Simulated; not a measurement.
{"formula": "NiIr4", "space_group": "R-3m", "property": "plasma frequency and Fermi velocity", "method": {"name": "r²SCAN", "program": "The DFT code and BoltzTraP2 26.3.1", "known_error": "In our tests on 28 metals, its plasma frequencies missed the measured ones by 13% in the median and were mostly too high, most of all in the magnets Fe and FeSn, at 1.7 and 2.6 times the measured."}, "notes": ["BoltzTraP2 interpolated the bands from 786 irreducible k-points. The sums over the Fermi surface are at 300 K, without spin–orbit coupling. The plasma frequency is Drude's, unscreened. All electrons are taken to have one mean free path λ, which isn't calculated. Correlations that make electrons heavier are left out.", "These are the figures of the magnetic order that is given, and can change much with that order.", "The remaining notes are on the crystal's structure and ground state.", "Another structure of this formula, one from Alexandria in space group I4/m, lies 12 meV per atom below the crystal.", "r²SCAN can give a metal moments that are too large, or that the real one lacks, and can choose the wrong order."], "caution": "The crystal's structure or ground state is in some doubt; see the notes after the results.", "values": {"plasma_frequency_eV": 8.05, "rms_fermi_velocity_1e5_m_per_s": 5.85, "resistivity_times_mean_free_path_1e-16_ohm_m2": 4.86, "lowest_plasma_frequency_eV": 7.08, "highest_plasma_frequency_eV": 8.49, "resistivity_times_mean_free_path_along_best_axis_1e-16_ohm_m2": 4.47, "resistivity_times_mean_free_path_along_worst_axis_1e-16_ohm_m2": 5.92, "spin_polarisation_of_current_percent": 1}, "structure": {"cell": {"a": 2.699, "c": 32.373}, "sites": [["Ni", "3a", 0, 0, 0], ["Ir", "6c", 0, 0, 0.201], ["Ir", "6c", 0, 0, 0.3969]], "relaxed_in": "r²SCAN", "starting_structure": "a calculated one from the Alexandria database"}, "ground_state": {"method": "r²SCAN", "program": "dft", "energy_above_hull_meV_per_atom": 28, "magnetic_order": "ferromagnetic", "kind_of_order_is_decided_in_this_method": false}, "notes_on_the_results": {"notes": ["The plasma frequency is 8.49 eV in the ab plane and 7.08 along c, with a root mean square of 8.05.", "The resistivity times λ is 4.47 × 10⁻¹⁶ Ω m² in the ab plane and 5.92 along c, with a harmonic mean of 4.86.", "The mean plasma frequency is 5.71 eV for the majority spin and 5.67 eV for the minority spin, which add in squares. In these sums the two spins have 0.42 and 0.56 states per eV and atom, with root-mean-square velocities of 6.34 and 5.45 × 10⁵ m/s. With one relaxation time, the current's spin polarisation is 1%, in favour of the majority spin.", "The remaining notes are on the crystal's structure and ground state.", "The magnetic order is undecided, since the lowest states are too close to rank with confidence."]}, "run_times": {"this_property": ["r²SCAN single point with band energies, 6 runs (5 atoms, 1,568 k-points, spin-polarised): from 10 s (bands at 132 k-points) to 15 s (bands at 320 k-points) on 16 vCPUs (AMD EPYC), summing to 79 s.", "BoltzTraP2, band interpolation and Boltzmann transport, 3 runs (5 atoms, 21 bands): from 33 s (132 irreducible k-points) to 52 s (786 irreducible k-points) on 4 vCPUs (AMD EPYC), summing to 2.2 min.", "Together these used 30 vCPU-minutes."]}}